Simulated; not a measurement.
{"formula": "Sr4Al6MoO16", "space_group": "I-4m2", "property": "band gap under pressure", "method": {"name": "r²SCAN, from cells of slightly less and more volume with the shape and atoms relaxed, at 0 K", "program": "dft", "known_error": "In our tests of r²SCAN on nine mostly stiff crystals without moments, the gap's dE/d ln V was on average 1.0 eV from the measured one and its dE/dP 7 meV per GPa, though a soft crystal's error per GPa can be many times that."}, "notes": ["The remaining notes are on the crystal's structure and ground state.", "In a wide-gap oxide of Ti, V, Nb, Ta, Mo or W, the gap in r²SCAN is typically 0 to 15% below the measured edge of absorption, by our tests."], "caution": "Some of these results are doubtful; see the notes after them.", "structure": {"cell": {"a": 9.409, "c": 9.595}, "sites": [["Sr", "8g", 0.2416, 0.2416, 0], ["Al", "2a", 0, 0, 0], ["Al", "2b", 0, 0, 0.5], ["Al", "8i", 0.2481, 0, 0.254], ["Mo", "2c", 0, 0.5, 0.25], ["O", "8h", 0.3388, 0.8388, 0.25], ["O", "8i", 0.1536, 0, 0.0988], ["O", "8i", 0.1641, 0, 0.4155], ["O", "8i", 0.347, 0, 0.858]], "relaxed_in": "r²SCAN", "starting_structure": "a calculated one from the Materials Project"}, "values": {"gap_slope_with_pressure_meV_per_GPa": -5.1, "gap_slope_with_log_volume_eV": 0.48, "least_direct_gap_slope_with_log_volume_eV": 0.48, "hydrostatic_bulk_modulus_GPa": 93.7}, "ground_state": {"method": "r²SCAN", "program": "dft", "energy_above_hull_meV_per_atom": 9, "band_gap_eV": 3.93, "magnetic_order": "none"}, "notes_on_the_results": {"notes": ["With 2% less and more volume (steps of 0.02 in ln V), and the shape and atoms relaxed, the pressure changes by +1.94 and −1.81 GPa, which is a bulk modulus of 93.7 GPa. Each 1% of volume changes a by 0.35% and c by 0.30%.", "The r²SCAN gap changes by −9 meV when squeezed and by +10 meV when stretched, so dE/d ln V is 0.48 eV and dE/dP is −5.1 meV per GPa.", "The gap stays direct, so the least direct gap has nearly the same slope.", "A slope of under 1 eV in the volume is within the method's error, so even its sign is unsure."]}, "run_times": {"this_property": ["r²SCAN relaxation in a fixed cell, 5 runs (27 atoms, 5×5×5 k-mesh): from 21 s (2 steps) to 35 s (4 steps) on 16 vCPUs (AMD EPYC), summing to 2.4 min.", "r²SCAN single point with band energies, 3 runs (27 atoms, 3×3×3 k-mesh, bands at 28 k-points): 11 to 18 s each on 16 vCPUs (AMD EPYC), summing to 44 s.", "Together these used 50 vCPU-minutes."]}}